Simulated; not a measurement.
{"formula": "Ba2Sr3Al5Ge", "space_group": "P-6m2", "property": "plasma frequency and Fermi velocity", "method": {"name": "r²SCAN", "program": "The DFT code and BoltzTraP2 26.3.1", "known_error": "In our tests on 28 metals, its plasma frequencies missed the measured ones by 13% in the median and were mostly too high, most of all in the magnets Fe and FeSn, at 1.7 and 2.6 times the measured."}, "notes": ["BoltzTraP2 interpolated the bands from 364 irreducible k-points. The sums over the Fermi surface are at 300 K, without spin–orbit coupling. The plasma frequency is Drude's, unscreened. All electrons are taken to have one mean free path λ, which isn't calculated. Correlations that make electrons heavier are left out."], "values": {"plasma_frequency_eV": 2.13, "rms_fermi_velocity_1e5_m_per_s": 4.43, "resistivity_times_mean_free_path_1e-16_ohm_m2": 51.1, "lowest_plasma_frequency_eV": 1.54, "highest_plasma_frequency_eV": 2.36, "resistivity_times_mean_free_path_along_best_axis_1e-16_ohm_m2": 41.0, "resistivity_times_mean_free_path_along_worst_axis_1e-16_ohm_m2": 101}, "structure": {"cell": {"a": 5.858, "c": 10.838}, "sites": [["Ba", "2g", 0, 0, 0.194], ["Sr", "1c", "1/3", "2/3", 0], ["Sr", "2i", "2/3", "1/3", 0.3228], ["Al", "2h", "1/3", "2/3", 0.3142], ["Al", "3k", 0.1585, 0.8415, 0.5], ["Ge", "1e", "2/3", "1/3", 0]], "relaxed_in": "r²SCAN", "starting_structure": "a calculated one from the Open Quantum Materials Database"}, "ground_state": {"method": "r²SCAN", "program": "dft", "energy_above_hull_meV_per_atom": 18, "magnetic_order": "none"}, "notes_on_the_results": {"notes": ["The plasma frequency is 2.36 eV in the ab plane and 1.54 along c, with a root mean square of 2.13. On their own k-mesh, these sums have 0.26 states per eV and atom at the Fermi level.", "The resistivity times λ is 41.0 × 10⁻¹⁶ Ω m² in the ab plane and 101 along c, with a harmonic mean of 51.1."]}, "run_times": {"this_property": ["r²SCAN single point with band energies (11 atoms, 196 k-points, bands at 30 k-points): 23 s on 4 vCPUs (AMD EPYC).", "r²SCAN single point with band energies, 6 runs (11 atoms, 196 k-points): from 11 s (bands at 64 k-points) to 31 s (bands at 320 k-points) on 16 vCPUs (AMD EPYC), summing to 2.1 min.", "BoltzTraP2, band interpolation and Boltzmann transport, 4 runs (11 atoms, 5 bands): from 3 s (30 irreducible k-points) to 5 s (364 irreducible k-points) on 4 vCPUs (AMD EPYC), summing to 15 s.", "Together these used 37 vCPU-minutes."]}}